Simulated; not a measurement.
{"formula": "Pt5Al", "space_group": "Cmmm", "property": "plasma frequency and Fermi velocity", "method": {"name": "r²SCAN", "program": "The DFT code and BoltzTraP2 26.3.1", "known_error": "In our tests on 28 metals, its plasma frequencies missed the measured ones by 13% in the median and were mostly too high, most of all in the magnets Fe and FeSn, at 1.7 and 2.6 times the measured."}, "notes": ["BoltzTraP2 interpolated the bands from 2448 irreducible k-points. The sums over the Fermi surface are at 300 K, without spin–orbit coupling. The plasma frequency is Drude's, unscreened. All electrons are taken to have one mean free path λ, which isn't calculated. Correlations that make electrons heavier are left out."], "structure": {"cell": {"a": 3.896, "b": 11.71, "c": 3.927}, "sites": [["Pt", "2a", 0, 0, 0], ["Pt", "4i", 0, 0.3341, 0], ["Pt", "4j", 0, 0.1582, 0.5], ["Al", "2c", 0.5, 0, 0.5]], "relaxed_in": "r²SCAN", "starting_structure": "a calculated one from the Alexandria database"}, "values": {"plasma_frequency_eV": 4.77, "rms_fermi_velocity_1e5_m_per_s": 3.97, "resistivity_times_mean_free_path_1e-16_ohm_m2": 10.2, "lowest_plasma_frequency_eV": 4.18, "highest_plasma_frequency_eV": 5.27, "resistivity_times_mean_free_path_along_best_axis_1e-16_ohm_m2": 8.68, "resistivity_times_mean_free_path_along_worst_axis_1e-16_ohm_m2": 13.5}, "ground_state": {"method": "r²SCAN", "program": "dft", "energy_above_hull_meV_per_atom": 6, "magnetic_order": "none"}, "notes_on_the_results": {"notes": ["The plasma frequency is 5.27 eV along a, 4.79 along c and 4.18 along b, with a root mean square of 4.77. On their own k-mesh, these sums have 0.82 states per eV and atom at the Fermi level.", "The resistivity times λ is 8.68 × 10⁻¹⁶ Ω m² along a, 9.49 along c and 13.5 along b, with a harmonic mean of 10.2."]}, "run_times": {"this_property": ["r²SCAN single point with band energies, 4 runs (6 atoms, 480 k-points): from 14 s (bands at 149 k-points) to 18 s (bands at 320 k-points) on 4 vCPUs (AMD EPYC), summing to 65 s.", "r²SCAN single point with band energies, 4 runs (6 atoms, 480 k-points): from 10 s (bands at 375 k-points) to 13 s (bands at 1,224 k-points) on 16 vCPUs (AMD EPYC), summing to 46 s.", "BoltzTraP2, band interpolation and Boltzmann transport, 4 runs (6 atoms, 6 bands): from 7 s (149 irreducible k-points) to 39 s (2,448 irreducible k-points) on 4 vCPUs (AMD EPYC), summing to 61 s.", "Together these used 21 vCPU-minutes."]}}